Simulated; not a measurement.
{"formula": "AcGaHfO5", "space_group": "C2/c", "property": "orbital make-up of the electronic states", "method": {"name": "r²SCAN, with Löwdin's projections of the states", "program": "our DFT code", "known_error": "In our tests on 61 crystals, our DFT code and VASP agreed within 0.05 eV on a centre and 1 point on a share nine times in ten, but another choice of orbitals often changes a share by 10 to 60% of itself, and typically moves a centre by 0.1 eV, or by 0.3 for an early metal's d and 0.7 for a metal's p."}, "notes": ["Our DFT code projects the states on free atoms' orbitals, made orthogonal by Löwdin's method, and our own script averages over energy, so counts and shares are approximate.", "A shell's centre is the mean energy of the middle 80% of its filled states, over all its element's atoms, and its marks are the means around their 10% and 90% points. Its count includes its share of the bonds, so a formally empty shell has one too.", "What a shell has below the lowest energy that is counted, as in the 2s bands of N, O and F, is left out, so its count can be short.", "Energies are from the valence-band top, and states are counted down to −12 eV, or −17 for Ga 4s. A shell may have gaps between its marks, so its centre is a mean and needn't be a level. Weight in a distant band can pull a mark far out, and the centre too.", "The shares of the highest filled and the lowest empty state are means over any states that are degenerate with them. Those within 0.3 eV can differ, since a flatter band nearby can outweigh that state.", "The d shell of Ac is wide enough to take in part of the neighbours' states, so its weight in the filled states can be too high.", "The f shell of Ac is empty in the free atom, so its count is mixed in from other states, and its weight in the filled states depends much on the projection.", "These states are calculated without spin–orbit coupling, which would split Hf 5d.", "The remaining notes are on the crystal's structure and ground state.", "The gap in r²SCAN is typically 20 to 30% too narrow, by our tests."], "caution": "Some of these results are doubtful; see the notes after them.", "structure": {"cell": {"a": 6.937, "b": 9.499, "c": 7.511, "beta": 111.66}, "sites": [["Ga", "4e", 0, 0.3168, 0.25], ["Ac", "4e", 0, 0.6663, 0.25], ["Hf", "4a", 0, 0, 0], ["O", "4e", 0, 0.9234, 0.25], ["O", "8f", 0.104, 0.2047, 0.1052], ["O", "8f", 0.1866, 0.4392, 0.4212]], "relaxed_in": "r²SCAN", "starting_structure": "a calculated one from the Alexandria database"}, "values": {"filled_shells": {"Ga 4s": {"electrons_per_atom": 0.5, "centre_eV": -5.09, "lower_mark_eV": -5.4, "upper_mark_eV": -3.7}, "Ga 4p": {"electrons_per_atom": 0.7, "centre_eV": -2.91, "lower_mark_eV": -3.7, "upper_mark_eV": -1.4}, "Ac 6d": {"electrons_per_atom": 1.0, "centre_eV": -2.21, "lower_mark_eV": -4.0, "upper_mark_eV": -0.8}, "Ac 5f": {"electrons_per_atom": 0.4, "centre_eV": -1.72, "lower_mark_eV": -4.3, "upper_mark_eV": -0.4}, "Hf 5d": {"electrons_per_atom": 1.7, "centre_eV": -2.61, "lower_mark_eV": -4.2, "upper_mark_eV": -1.1}, "O 2p": {"electrons_per_atom": 4.9, "centre_eV": -1.69, "lower_mark_eV": -3.9, "upper_mark_eV": -0.3}}, "shares_within_0.3_eV_of_the_valence_band_top_percent": {"O 2p": 93, "Ac 5f": 1, "Ac 6d": 1, "Hf 5d": 1, "the rest": 4}, "shares_within_0.3_eV_of_the_conduction_band_bottom_percent": {"Ga 4s": 17, "Hf 5d": 8, "O 2p": 6, "Ac 6d": 4, "Ga 4p": 1, "the rest": 63}, "shares_of_the_highest_filled_state_percent": {"O 2p": 95, "Ac 6d": 1, "Hf 5d": 1, "Ac 5f": 1, "the rest": 2}, "shares_of_the_lowest_empty_state_percent": {"Ga 4s": 17, "Hf 5d": 7, "O 2p": 4, "Ac 6d": 4, "the rest": 68}}, "ground_state": {"method": "r²SCAN", "program": "our DFT code", "energy_above_hull_meV_per_atom": 14, "magnetic_order": "none"}, "notes_on_the_results": {"notes": ["The rest of the states lies in shells that aren't named, such as most elements' outer s, or in no orbital, as between the atoms. At the conduction-band bottom it is so large that the named shells are a poor description. Most metals' empty p shells aren't projected on, so their neighbours' counts and shares take in part of that weight."]}, "run_times": {"this_property": ["Our DFT code, r²SCAN single point with density of states (16 atoms, 100 k-points, 968-point k-mesh for the density of states): 85 s on 16 vCPUs (Intel Xeon)."]}}